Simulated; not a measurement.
{"step": "C2H2* + O* → CHC* + OH*", "face": "Ir(211)", "about": "Part of a network of reactions for the thermal atomic layer deposition of Ir on itself. The slab was cut from the crystal at rev-vdW-DF2's lattice (a = 3.859 Å), and is 8.5 Å thick, with its lowest 50% of atoms held. It has (111) terraces three atoms wide, between (100) steps. In rev-vdW-DF2's tests of this slab with Cl, CO and an adatom, a finer k-mesh than the energies' moved an energy of adsorption by up to 0.008 eV (0.4%), a wider cell (where the site was the same) by 0.009 eV (0.5%), and more held layers by 0.02 eV (1.2%), where the percentages are of those energies' mean size.", "method": "Plane-wave PAW DFT in our DFT code. rev-vdW-DF2 made the structures and vibrations, from starts that learned potentials proposed, and r²SCAN+rVV10, optB88-vdW and RPBE are single points on those structures. optB88-vdW is close kin to rev-vdW-DF2, so their agreement shows little, and RPBE has no dispersion, so it binds large fragments too weakly. A star marks what is adsorbed. Each fragment is alone in its cell on a clean face, where a film that grows is crowded and rough. Energies are electronic, with no zero-point energy unless they say so. The slab is Ir72, with its lowest 36 atoms held, in a cell of 1.09 nm² by 25 Å, with a dipole correction. Its k-mesh is 2×2 shifted for structures and 3×3 shifted for energies, which are extrapolated from a Gaussian smearing of 0.2 eV. Each energy had a search for lower electronic states. rev-vdW-DF2's also tested for a magnet, and the other methods have spin only where it found one. Wavenumbers are with the slab held still, so by the reduced mass the stretch of a bond to one of its atoms is too low, by up to about half where that atom is much the lighter. Reactants and products are each at their lowest found, and apart, from runs that aren't among those timed here. Atoms count as bonded within 1.22 times the sum of their covalent radii plus 0.1 Å, and hollows of different stacking aren't told apart.", "search": "The learned potential PET-MAD began 18 scans and 40 guesses with the bonds half made, and refined the lowest, which it also tried at 24 other places. Another learned potential climbed from 32 copies of the lowest tops. DFT tried 3 of the lowest paths, and a lower one may exist. Moves between sites and conformers are taken to be faster than the step. One calculator jumped between all these structures, which is the likely cause of any warning on its trajectory's energy.", "known_errors": ["Against 15 barriers of small molecules on Ru, Rh, Ir and NiAl, derived from measurements (three are those of functionals that match molecular beams, one of them RPBE), the mean absolute error was 0.41 eV (46% of the mean size) in rev-vdW-DF2, 0.50 (55%) in r²SCAN+rVV10, 0.35 (39%) in optB88-vdW and 0.16 (18%) in RPBE. On average rev-vdW-DF2 put the 7 from the gas 0.56 eV (77%) too low, the 5 splittings on the surface 0.29 eV (31%) too low and the 3 recombinations 0.28 eV (22%) too high. In rev-vdW-DF2, 29 differences between them of over 0.2 eV (0.87 on average) were 58% off, and 86% had the right sign. So rev-vdW-DF2 missed our pass mark (0.2 eV and 25%, with differences under 50% off and 85% right in sign). RPBE met it. Trends between faces are barely tested. No measured case had a halogen, a precursor or a large ligand, or was on Mo or a silicide.", "A random 162 steps were searched again on PET-MAD alone, about three times as hard and from another seed. In rev-vdW-DF2 its top was over 0.1 eV lower (about 14% of a typical barrier) in 24, and that much higher in 11. Only 10 of the lower ones were converged saddles that lead to the products, and those were at most 0.5 eV lower.", "As a test of the program alone, VASP made r²SCAN+rVV10 single points on the same structures for 1099 steps of smaller fragments without spin. Its barriers differed from our DFT code's by a mean 0.004 eV (0.6% of their mean size), and by at most 0.03."], "outcome": "The top is a saddle that was converged on DFT's forces, with a negative curvature along its mode. DFT relaxations from its two sides gave the structures before and after it. Those could stop at 0.05 eV/Å, so either may be a shelf and no true minimum.", "top_above_the_reactants_eV": {"rev-vdW-DF2": 1.93, "r²SCAN+rVV10": 2.06, "optB88-vdW": 1.94, "RPBE": 1.97, "range": "0.13 eV, 7% of their mean size (0.13 eV without RPBE)"}, "reaction_energy_eV": {"rev-vdW-DF2": -0.07, "r²SCAN+rVV10": -0.11, "optB88-vdW": -0.02, "RPBE": -0.1, "range": "0.09 eV, of values near zero (0.09 eV without RPBE)", "signs": "too near zero to tell"}, "rates": {"about": "By transition-state theory, at kT/h over the highest in free energy of the top and the two sides, with no tunnelling, diffusion or count of equivalent paths. Where two fragments meet, a constant is per site, and is to be multiplied by both coverages. The adsorbate's atoms vibrate harmonically on a rigid slab, with imaginary modes and those under 50 cm⁻¹ raised to that, which understates the entropy of what is loosely bound.", "°C": [200, 300, 400], "forward": {"rev-vdW-DF2_zero_point_change_to_the_top_eV": -0.13, "rev-vdW-DF2_prefactor_over_the_top_at_300_°C_per_s": "1.2e+13", "log10_rate_constant_per_s": {"rev-vdW-DF2": [-6.3, -2.8, -0.4], "r²SCAN+rVV10": [-7.6, -3.9, -1.3], "optB88-vdW": [-6.3, -2.9, -0.4], "RPBE": [-6.7, -3.2, -0.7], "range": [1.3, 1.1, 0.9], "range_without_RPBE": [1.3, 1.1, 0.9]}}, "backward": {"rev-vdW-DF2_zero_point_change_to_the_top_eV": -0.11, "rev-vdW-DF2_prefactor_over_the_top_at_300_°C_per_s": "5.0e+12", "log10_rate_constant_per_s": {"rev-vdW-DF2": [-7.5, -4.0, -1.5], "r²SCAN+rVV10": [-9.2, -5.4, -2.7], "optB88-vdW": [-7.1, -3.6, -1.2], "RPBE": [-8.3, -4.6, -2.0], "range": [2.1, 1.8, 1.5], "range_without_RPBE": [2.1, 1.8, 1.5]}}}, "in_rev-vdW-DF2": {"apart": {"C2H2*": "C to 2 Ir (×2)", "O*": "O to 2 Ir", "CHC*": "C to 3 Ir; C to 2 Ir", "OH*": "O to 2 Ir"}, "along_the_path": {"before": {"eV_against_the_top_on_the_structures_mesh": -1.09, "parting_C3–H4_Å": 1.09, "forming_H4–O5_Å": 2.27, "bonded": "C to 2 Ir (×2); O to 2 Ir"}, "top": {"eV_against_the_top_on_the_structures_mesh": 0.0, "parting_C3–H4_Å": 1.6, "forming_H4–O5_Å": 1.08, "bonded": "C to 2 Ir (×2); O to 2 Ir"}, "after": {"eV_against_the_top_on_the_structures_mesh": -0.42, "parting_C3–H4_Å": 3.06, "forming_H4–O5_Å": 0.98, "bonded": "C to 2 Ir; C to 3 Ir; O to 2 Ir"}}, "at_the_top": {"bonds_to_the_slab_Å": {"C1–Ir(s)": [2.04, 2.29], "C3–Ir(s)": [2.06, 2.08], "O5–Ir(s)": [2.03, 2.08]}, "own_bonds_Å": {"C1–H2": 1.09, "C1–C3": 1.39, "H4–O5": 1.08}, "bader_charge_e": -0.92, "bader_charges_e": {"C1": -0.25, "H2": 0.1, "C3": -0.36, "H4": 0.51, "O5": -0.92}, "work_function_eV": {"clean": 5.53, "with_it": 5.37}, "d_band_centre_of_the_bonded_atoms_when_clean_eV": -2.12, "largest_move_of_a_slab_atom_Å": 0.14, "wavenumbers_cm-1": "420i 206 230 308 346 391 490 516 746 913 999 1099 1210 1615 3064", "structure_Å": "C1 0.00 0.00 0.97; H2 0.23 0.34 1.99; C3 -0.17 -1.31 0.54; H4 -0.46 -2.72 1.23; O5 -0.97 -3.67 1.36; Ir(s) 1.48 -0.75 -0.60; Ir(s) -0.67 1.07 -0.63; Ir(s) -1.04 -1.59 -1.31; Ir(s) -2.56 -3.37 0.06; Ir(s) -0.30 -5.08 0.06"}}, "run_times": ["a search for a fragment's poses with the learned potential PET-MAD (76 atoms): 126 s on 16 vCPUs (AMD EPYC).", "a search for a step's saddles with the learned potential PET-MAD (77 atoms): 871 s on 16 vCPUs (AMD EPYC).", "rev-vdW-DF2 search for a saddle and its ends in our DFT code, with the learned potential PET-MAD choosing the steps, 2 runs (77 atoms): 344 to 2,369 s each on 16 vCPUs (AMD EPYC, Intel Xeon).", "rev-vdW-DF2 relaxation of a slab in our DFT code (72 atoms): 37 s on 16 vCPUs (AMD EPYC).", "rev-vdW-DF2 single point on a slab in our DFT code, with a search for lower electronic states, 3 runs (72 to 77 atoms): 23 to 863 s each on 16 vCPUs (AMD EPYC, Intel Xeon).", "r²SCAN+rVV10 single point on a slab in our DFT code, with a search for lower electronic states, 2 runs (72 to 77 atoms): 120 to 266 s each on 16 vCPUs (AMD EPYC, Intel Xeon).", "optB88-vdW single point on a slab in our DFT code, with a search for lower electronic states, 2 runs (72 to 77 atoms): 48 to 114 s each on 16 vCPUs (AMD EPYC, Intel Xeon).", "RPBE single point on a slab in our DFT code, with a search for lower electronic states, 2 runs (72 to 77 atoms): 37 to 43 s each on 16 vCPUs (AMD EPYC).", "searches for saddles and their ends with a learned potential, and not DFT (77 atoms): 17 s on one shared H100.", "rev-vdW-DF2 force constants of an adsorbate by finite differences in our DFT code (77 atoms): 1,150 s on 16 vCPUs (Intel Xeon)."]}